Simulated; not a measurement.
{"formula": "CaCuF6", "space_group": "C2/m", "property": "band gap", "method": {"name": "HSE06, without phonons or spin–orbit coupling", "program": "dft", "known_error": "In our tests on 44 magnetic insulators of 3d metals, HSE06 missed the measured gap, mostly an edge of absorption, by 0.7 eV on average, and was usually too wide."}, "notes": ["Whether the gap is direct is judged in the zone of the magnetic cell, which is twice as large as the crystal's primitive cell and folds its bands.", "HSE06 can hold up moments and open a false gap in a compound of more than divalent copper that is really a metal.", "The remaining notes are on the crystal's structure and ground state.", "r²SCAN can choose the wrong magnetic order, or give one to a crystal that really has none."], "structure": {"cell": {"a": 6.309, "b": 6.184, "c": 5.262, "beta": 111.89}, "sites": [["Ca", "2a", 0, 0, 0], ["Cu", "2d", 0, 0.5, 0.5], ["F", "4i", 0.2214, 0, 0.493], ["F", "8j", 0.1004, 0.3005, 0.7841]], "relaxed_in": "r²SCAN", "starting_structure": "a calculated one from the Alexandria database"}, "values": {"band_gap_eV": 1.87, "gap_type": "indirect", "least_direct_gap_eV": 1.99, "sizes_of_the_largest_moments_within_atomic_spheres_μB": {"Cu": 0.57, "F": 0.12}}, "ground_state": {"method": "r²SCAN", "program": "dft", "energy_above_hull_meV_per_atom": 62, "band_gap_eV": 0.45, "magnetic_order": "antiferromagnetic"}, "run_times": {"this_property": ["HSE06 single point with band energies (16 atoms, 40 k-points, bands at 6 k-points, spin-polarised): 27 s on 16 vCPUs (AMD EPYC)."]}}